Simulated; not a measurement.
{"formula": "KAg2FeV2O8", "space_group": "P-3", "property": "dielectric response", "method": {"name": "r²SCAN+U (U = 2.5 eV on Fe and 1 eV on V) finite displacements for the vibrations and the Born charges, by forces and Berry phases, and HSE06 perturbation theory for the electronic permittivity, at 0 K, in its magnetic order and averaged over that order's domains", "program": "dft", "known_error": "In our tests of this method on magnetic insulators in which HSE06 gave a value, most of them with a U, the electronic permittivity was typically 5% from the measured one (12 crystals, whose mean errors reached 10%), and the static one typically 7% (15, many measured at room temperature, whose mean errors reached 21%)."}, "notes": ["Perturbation theory here doesn't take r²SCAN with spin, so the electronic permittivity is HSE06's, on the same structure.", "The indices and the reflectance, at normal incidence, hold well below the gap and above the vibrations, and the polarisability is by Clausius and Mossotti's relation. A single permittivity is a mean over directions, and the single index and the reflectance follow from the mean electronic permittivity. The principal indices are listed lowest first, and the birefringence is their spread.", "Tensors have x along a and y in the plane of a and b, and a Born tensor is that of the atom at its site's listed position, with a row for each direction of the field. An element's sites are numbered in the structure's order.", "The listed frequencies are harmonic, at Γ and transverse, with each degenerate set given once. Stability away from Γ wasn't calculated.", "The remaining notes are on the crystal's structure and ground state.", "In our tests on oxides, the gap in r²SCAN with a U missed measured ones by 0.5 eV on average, and was about as often too wide as too narrow.", "r²SCAN+U can choose the wrong magnetic order, or give one to a crystal that really has none."], "values": {"static_permittivity": 12.7, "electronic_permittivity": 4.4, "ionic_permittivity": 8.26, "refractive_index": 2.1, "principal_refractive_indices": [2.079, 2.105, 2.105], "birefringence": 0.027, "reflectance_below_the_gap": 0.125, "electronic_polarisability_Å3_per_formula_unit": 24.0, "static_permittivity_tensor": [[13.7, 0, 0], [0, 13.7, 0], [0, 0, 10.6]], "electronic_permittivity_tensor": [[4.43, 0, 0], [0, 4.43, 0], [0, 0, 4.32]], "born_charges_e": [{"site": "K", "mean": 1.26, "tensor": [[1.25, 0.04, 0], [-0.04, 1.25, 0], [0, 0, 1.28]]}, {"site": "Ag", "mean": 1.2, "tensor": [[1.17, -0.11, 0], [0.11, 1.17, 0], [0, 0, 1.27]]}, {"site": "Fe", "mean": 5.01, "tensor": [[5.3, 0.77, 0], [-0.77, 5.3, 0], [0, 0, 4.42]]}, {"site": "V", "mean": 4.3, "tensor": [[4.45, -0.15, 0], [0.15, 4.45, 0], [0, 0, 4.02]]}, {"site": "O1", "mean": -1.66, "tensor": [[-0.77, 0.05, 0], [-0.05, -0.77, 0], [0, 0, -3.45]]}, {"site": "O2", "mean": -2.32, "tensor": [[-1.57, -0.49, -0.04], [-0.36, -3.84, -1.26], [0, -1.19, -1.56]]}], "infrared_active_frequencies_cm-1": [80, 96, 104, 133, 147, 228, 260, 293, 328, 379, 414, 726, 795, 920], "permittivity_that_each_adds": [1.08, 0.29, 0.08, 0.82, 0.17, 2.93, 0.26, 0.04, 0.5, 0.3, 0.27, 1.16, 0.26, 0.12], "other_optical_frequencies_cm-1": [59, 65, 122, 176, 191, 310, 348, 350, 399, 708, 859, 934], "highest_polar_longitudinal_frequency_cm-1": 982}, "structure": {"cell": {"a": 5.471, "c": 7.291}, "sites": [["K", "1a", 0, 0, 0], ["Ag", "2d", "1/3", "2/3", 0.2806], ["Fe", "1b", 0, 0, 0.5], ["V", "2d", "1/3", "2/3", 0.7365], ["O", "2d", "1/3", "2/3", 0.9629], ["O", "6g", 0.0824, 0.3308, 0.6614]], "relaxed_in": "r²SCAN+U (U = 2.5 eV on Fe and 1 eV on V)", "starting_structure": "a calculated one from the Materials Project"}, "ground_state": {"method": "r²SCAN+U", "program": "dft", "energy_above_hull_meV_per_atom": 0, "magnetic_order": "antiferromagnetic"}, "notes_on_the_results": {"notes": ["Of the 8.26 that the ions add to the mean permittivity, 2.93 comes from the vibration at 228 cm⁻¹ (kinetic energy 69% Fe and 26% O), 1.16 from that at 726 cm⁻¹ (67% O and 33% V) and 1.08 from that at 80 cm⁻¹ (78% K and 17% O). The polar vibrations' mean frequency, weighted by what each adds and taken over inverse squares, is 157 cm⁻¹.", "The lowest optical vibration's kinetic energy is 63% Ag and 29% O, and the highest one's 73% O and 27% V.", "The structure's symmetry forbids piezoelectricity.", "For comparison, the crystal was relaxed again and calculated wholly in PBEsol, with a U of 3.5 eV on Fe and 2.4 eV on V. Its volume there is 1.3% smaller. Its gap on the k-mesh is then 1.65 eV. That gives a mean electronic permittivity of 5.73 and a static one of 15.0, with the lowest vibration at 60 cm⁻¹. That relaxation, and any run in PBEsol with phonons or Berry phases, count in this record's times, but not in its values."]}, "run_times": {"this_property": ["r²SCAN+U finite-difference Γ-point phonons with their ground state (28 atoms, 45 k-points, spin-polarised): 19 min on 16 vCPUs (Intel Xeon).", "r²SCAN+U single point with Berry-phase polarisation, 43 runs (28 atoms, 96 k-points, spin-polarised): 37 s to 2.6 min each on 16 vCPUs, summing to 69 min.", "HSE06 single point (28 atoms, 12 k-points, spin-polarised): 79 s on 16 vCPUs (Intel Xeon).", "HSE06 DFPT permittivity and Born charges with their ground state (28 atoms, 12 k-points, further k-points of its own for the field's response, spin-polarised): 19 min on 32 vCPUs (Intel Xeon).", "PBEsol+U single point, 2 runs (28 atoms, spin-polarised): 11 s (36 k-points) and 24 s (96 k-points) on 16 vCPUs (AMD EPYC).", "PBEsol+U relaxation (28 atoms, 36 k-points, spin-polarised, 6 steps): 25 s on 16 vCPUs (AMD EPYC).", "PBEsol+U single point with band energies, 3 runs (28 atoms, 96 k-points, spin-polarised): from 32 s (bands at 34 k-points) to 52 s (bands at 117 k-points) on 16 vCPUs (AMD EPYC), summing to 2.1 min.", "PBEsol+U DFPT Γ-point phonons, permittivity and Born charges with their ground state (28 atoms, 45 k-points, further k-points of its own for the field's response, spin-polarised): 5.3 min on 16 vCPUs (Intel Xeon).", "Together these used 36 vCPU-hours."]}}